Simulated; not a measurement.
{"formula": "Zr2TiNi2Pd2As4", "space_group": "Pm", "property": "plasma frequency and Fermi velocity", "method": {"name": "r²SCAN", "program": "The DFT code and BoltzTraP2 26.3.1", "known_error": "In our tests on 28 metals, its plasma frequencies missed the measured ones by 13% in the median and were mostly too high, most of all in the magnets Fe and FeSn, at 1.7 and 2.6 times the measured."}, "notes": ["BoltzTraP2 interpolated the bands from 819 irreducible k-points. The sums over the Fermi surface are at 300 K, without spin–orbit coupling. The plasma frequency is Drude's, unscreened. All electrons are taken to have one mean free path λ, which isn't calculated. Correlations that make electrons heavier are left out."], "caution": "Some of these results are doubtful; see the notes after them.", "values": {"plasma_frequency_eV": 1.09, "rms_fermi_velocity_1e5_m_per_s": 2.3, "resistivity_times_mean_free_path_1e-16_ohm_m2": 101, "lowest_plasma_frequency_eV": 0.87, "highest_plasma_frequency_eV": 1.22, "resistivity_times_mean_free_path_along_best_axis_1e-16_ohm_m2": 86.1, "resistivity_times_mean_free_path_along_worst_axis_1e-16_ohm_m2": 152}, "structure": {"cell": {"a": 6.587, "b": 3.814, "c": 7.325, "beta": 90.66}, "sites": [["Zr", "1a", 0, 0, 0], ["Zr", "1a", 0.4922, 0, 0.8594], ["Ti", "1b", 0.5562, 0.5, 0.4765], ["Ni", "1a", 0.4088, 0, 0.2288], ["Ni", "1b", 0.6492, 0.5, 0.1174], ["Pd", "1a", 0.8868, 0, 0.6038], ["Pd", "1b", 0.1837, 0.5, 0.7308], ["As", "1a", 0.2864, 0, 0.5251], ["As", "1a", 0.7695, 0, 0.287], ["As", "1b", 0.2823, 0.5, 0.08], ["As", "1b", 0.7766, 0.5, 0.8048]], "relaxed_in": "r²SCAN", "starting_structure": "a calculated one from the Open Quantum Materials Database"}, "ground_state": {"method": "r²SCAN", "program": "dft", "energy_above_hull_meV_per_atom": 31, "magnetic_order": "none"}, "notes_on_the_results": {"notes": ["The plasma frequency is 1.22 eV at 9° from [10−1], 1.13 along b and 0.87 at 3° from [101], with a root mean square of 1.09. On their own k-mesh, these sums have 0.14 states per eV and atom at the Fermi level.", "The resistivity times λ is 86.1 × 10⁻¹⁶ Ω m² along b, 87.5 at 12° from [10−1] and 152 at 6° from [101], with a harmonic mean of 101.", "In this method it has few carriers, whose number rests on a slight overlap of the bands, so these figures are only rough."]}, "run_times": {"this_property": ["r²SCAN single point with band energies, 5 runs (11 atoms, 240 k-points): from 30 s (bands at 120 k-points) to 77 s (bands at 819 k-points) on 16 vCPUs (Intel Xeon), summing to 4.2 min.", "BoltzTraP2, band interpolation and Boltzmann transport, 3 runs (11 atoms, 4 bands): from 2 s (120 irreducible k-points) to 5 s (819 irreducible k-points) on 4 vCPUs (AMD EPYC), summing to 10 s.", "Together these used 67 vCPU-minutes."]}}